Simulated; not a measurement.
{"formula": "KLuW2O8", "space_group": "C2/c", "property": "relaxed structure and ground state", "method": {"name": "PBE", "program": "dft", "in_general": "The crystal is relaxed with density functional theory in a plane-wave PAW code, using PBE, a GGA functional, with spin. DFT starts from a learned potential's guess (PET-MAD or PET-OMat) where that lies near the starting structure, and from the starting structure too where the guess goes far. A few collinear magnetic orders are tried wherever a moment survives, and the relaxation keeps the starting symmetry unless such an order lowers it. All this is at 0 K, for perfectly ordered crystals, without zero-point energy, spin–orbit coupling, a Hubbard U or long-range dispersion forces."}, "values": {"volume_Å3_per_atom": 13.37, "density_g_per_cm3": 7.34, "formation_energy_eV_per_atom": -2.535, "band_gap_eV": 3.54, "least_direct_gap_eV": 3.59, "magnetic_order": "none"}, "structure": {"cell": {"a": 10.862, "b": 10.361, "c": 7.588, "beta": 131.27}, "sites": [["K", "4e", 0, 0.2029, 0.25], ["Lu", "4e", 0, 0.7745, 0.25], ["W", "8f", 0.1969, 0.4983, 0.2342], ["O", "8f", 0.0185, 0.3904, 0.9625], ["O", "8f", 0.1325, 0.0906, 0.6945], ["O", "8f", 0.1915, 0.425, 0.4438], ["O", "8f", 0.2129, 0.153, 0.1171]], "relaxed_in": "PBE", "starting_structure": "a measured one from the Crystallography Open Database", "before_relaxation": {"space_group": "C2/c", "cell": {"a": 10.591, "b": 10.245, "c": 7.5, "beta": 130.73}, "sites": [["K", "4e", 0, 0.201, 0.25], ["Lu", "4e", 0, 0.7718, 0.25], ["W", "8f", 0.1971, 0.4999, 0.2356], ["O", "8f", 0.0233, 0.3894, 0.9686], ["O", "8f", 0.1266, 0.083, 0.6891], ["O", "8f", 0.1901, 0.4232, 0.4421], ["O", "8f", 0.2212, 0.1588, 0.1218]]}}, "measured": ["Measured at an unlisted temperature: a = 10.591 Å, b = 10.245 Å, c = 7.500 Å and β = 130.73° (Wang et al., Crystal Growth & Design, 2005; COD 4505086). The relaxed volume is 4.1% larger. In the measured cell, the relaxed fractional coordinates put every atom within 0.10 Å of its measured place."], "notes_on_the_results": {"notes": ["Relaxed KLuW₂O₈: space group C2/c, 24 atoms in the primitive cell, 13.37 Å³ per atom, 7.34 g/cm³", "Neighbours: K has 12 O (10 at 2.78 to 3.12 and 2 at 3.51 Å) [2 more O at 3.91 Å]. Lu has 8 O (6 at 2.24 to 2.27 and 2 at 2.86 Å). W has 6 O at 1.80 to 2.31 Å [WO₆ octahedron, uneven bonds, angles 73 to 104°]. O1 has 2 W at 2.00 and 2.10 Å, 1 Lu at 2.26 Å and 1 K at 3.03 Å. O2 has 1 W at 1.80 Å, 1 Lu at 2.24 Å and 2 K at 2.90 and 3.51 Å. O3 has 2 W at 1.80 and 2.31 Å (135° apart) and 2 K at 2.78 and 2.85 Å. O4 has 1 W at 1.83 Å, 2 Lu at 2.27 and 2.86 Å and 1 K at 3.12 Å. The shortest W–W distance is 3.30 Å, Lu–W 3.62 Å, K–W 3.67 Å and K–Lu 3.80 Å.", "Formation energy: −2.535 eV per atom, from bcc K (space group Im-3m), hcp Lu (space group P6_3/mmc), bcc W (space group Im-3m) and O₂ molecules.", "Magnetism: no moments survive from a start with parallel spins.", "Band gap (PBE): 3.54 eV, indirect, from the zone-boundary point k = (0, 1, 0) to Γ. The least direct gap is 3.59 eV, at a point near k = (0, 0.45, 0). Here k is in the reciprocal axes of the conventional cell."]}, "run_times": {"this_calculation": ["PBE single point, 2 runs (24 atoms): 11 s (3×3×3 k-mesh, spin-polarised) and 18 s (5×5×5 k-mesh) on 4 vCPUs (AMD EPYC).", "PBE relaxation (24 atoms, 3×3×3 k-mesh, 8 steps): 14 s on 4 vCPUs (AMD EPYC).", "PBE single point with band energies (24 atoms, 3×3×3 k-mesh, bands at 76 k-points): 12 s on 16 vCPUs (AMD EPYC).", "PBE single point with band energies, 2 runs (24 atoms, 3×3×3 k-mesh): 8 s (bands at 9 k-points) and 11 s (bands at 20 k-points) on 4 vCPUs (AMD EPYC).", "Together these used 7.3 vCPU-minutes."]}}